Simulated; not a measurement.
{"formula": "RbNI", "space_group": "P2_1/c", "property": "electric field gradients and quadrupole couplings", "method": {"name": "r²SCAN+rVV10", "program": "dft", "known_error": "In our tests on 74 crystals, 83 quadrupole couplings of various elements lay typically 10% from the measured ones, and within 25% four times in five, though small ones can be far off."}, "notes": ["The gradients are for atoms at rest. Vzz is the tensor's principal value of largest size. A coupling is the size of eQVzz/h, for the isotope's tabulated quadrupole moment Q (Stone, IAEA, INDC(NDS)-0833, 2021).", "Spin–orbit coupling is left out, which can move the gradients at and beside I. In our tests it moved some heavy elements' by next to nothing, and Bi's in Bi₂Se₃ by over half.", "The remaining notes are on the crystal's structure and ground state.", "The gap in r²SCAN+rVV10 is typically 20 to 30% too narrow, by our tests.", "With spin–orbit coupling a gap in r²SCAN+rVV10 is usually too narrow, so it needn't be nearer the real one than the gap without."], "values": {"sites": {"Rb": {"Vzz_1e21_V_per_m2": 1.66, "asymmetry": 0.28, "isotope": "87Rb", "quadrupole_coupling_size_MHz": 5.35, "highest_NQR_line_MHz": 2.71}, "N": {"Vzz_1e21_V_per_m2": -11.2, "asymmetry": 0.0, "isotope": "14N", "quadrupole_coupling_size_MHz": 5.54, "highest_NQR_line_MHz": 4.16}, "I": {"Vzz_1e21_V_per_m2": -1.08, "asymmetry": 0.63, "Vzz_axis": "towards a neighbouring Rb", "isotope": "127I", "quadrupole_coupling_size_MHz": 18.0, "highest_NQR_line_MHz": 5.07}}}, "structure": {"cell": {"a": 10.659, "b": 5.149, "c": 10.143, "beta": 103.79}, "sites": [["Rb", "4e", 0.1659, 0.2473, 0.4166], ["N", "4e", 0.456, 0.0587, 0.989], ["I", "4e", 0.1861, 0.75, 0.1717]], "relaxed_in": "r²SCAN+rVV10", "starting_structure": "a calculated one from the Alexandria database"}, "ground_state": {"method": "r²SCAN+rVV10", "program": "dft", "energy_above_hull_meV_per_atom": 49, "magnetic_order": "none"}, "notes_on_the_results": {"notes": ["By Löwdin's projections, I's p orbital along the axis of Vzz holds 1.94 electrons, and the two across it 1.92 each on average. These counts move charge from anions to cations, so they compare only between sites with like neighbours, and to about 0.03 electron. In our tests an imbalance of under 0.2 electron followed the gradient poorly."]}, "run_times": {"this_property": ["r²SCAN+rVV10 single point with electric field gradients (12 atoms, 72 k-points): 12 s on 16 vCPUs (Intel Xeon).", "r²SCAN+rVV10 single point (12 atoms, 72 k-points): 22 s on 16 vCPUs (Intel Xeon).", "Together these used 9.1 vCPU-minutes."]}}